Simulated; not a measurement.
{"formula": "SrCN2", "space_group": "R-3m", "property": "relaxed structure and ground state", "method": {"name": "optB86b-vdW", "program": "VASP 6.6.1", "in_general": "The crystal is relaxed with density functional theory in VASP, a plane-wave PAW code, using optB86b-vdW, a nonlocal van der Waals functional, with spin. DFT starts from a learned potential's guess (PET-MAD or PET-OMat) where that lies near the starting structure, and from the starting structure too where the guess goes far. A few collinear magnetic orders are tried wherever a moment survives, and the relaxation keeps the starting symmetry unless such an order lowers it. All this is at 0 K, for perfectly ordered crystals, without zero-point energy, spin–orbit coupling or a Hubbard U. VASP gives the energies, forces and stresses, and our own optimiser moves the atoms and the cell, with the stress corrected for the finite cutoff."}, "structure": {"cell": {"a": 3.945, "c": 15.16}, "sites": [["Sr", "3a", 0, 0, 0], ["C", "3b", 0, 0, 0.5], ["N", "6c", 0, 0, 0.4184]], "relaxed_in": "optB86b-vdW", "starting_structure": "a measured one from the Crystallography Open Database", "before_relaxation": {"space_group": "R-3m", "cell": {"a": 3.973, "c": 15.028}, "sites": [["Sr", "3a", 0, 0, 0], ["C", "3b", 0, 0, 0.5], ["N", "6c", 0, 0, 0.418]]}}, "values": {"volume_Å3_per_atom": 17.03, "density_g_per_cm3": 3.11, "formation_energy_eV_per_atom": -0.952, "band_gap_eV": 3.16, "least_direct_gap_eV": 4.12, "magnetic_order": "none"}, "measured": ["Measured at an unlisted temperature: a = 3.973 Å and c = 15.028 Å (Liao and Dronskowski, Acta Crystallographica E, 2004; COD 2204347). The relaxed volume is 0.5% smaller. In the measured cell, the relaxed fractional coordinates put every atom within 0.01 Å of its measured place."], "notes_on_the_results": {"notes": ["Relaxed SrCN₂: space group R-3m, 4 atoms in the primitive cell, 17.03 Å³ per atom, 3.11 g/cm³", "Neighbours: Sr has 6 N at 2.62 Å [SrN₆ octahedron, angles 82 to 98°]. C has 2 N at 1.24 Å (180° apart). N has 1 C at 1.24 Å and 3 Sr at 2.62 Å. The shortest Sr–Sr distance is 3.95 Å.", "Formation energy: −0.952 eV per atom, from fcc Sr (space group Fm-3m), graphite (space group P6_3/mmc) and N₂ molecules.", "Magnetism: no moments survive from a start with parallel spins.", "Band gap (optB86b-vdW): 3.16 eV, indirect, from the zone-boundary point k = (0, 0, 1.5) to Γ. The least direct gap is 4.12 eV, at a point near k = (0.02, 0, 0.67). Here k is in the reciprocal axes of the conventional cell."]}, "run_times": {"this_calculation": ["VASP, optB86b-vdW single point, 2 runs (4 atoms): 20 s (320 k-points) and 24 s (108 k-points, spin-polarised, light settings) on 16 vCPUs.", "The learned potential PET-OMat, finite-difference Hessian to precondition DFT's relaxation (4 atoms): 7 s on 4 vCPUs (Intel Xeon).", "VASP, optB86b-vdW relaxation (4 atoms, 108 k-points, 3 steps): 36 s on 16 vCPUs (AMD EPYC).", "VASP, optB86b-vdW single point with band energies, 2 runs (4 atoms, 196 k-points): 25 s (bands at 15 k-points) and 38 s (bands at 127 k-points) on 16 vCPUs (AMD EPYC).", "Together these used 39 vCPU-minutes."]}}